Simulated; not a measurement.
{"material": "amorphous Al₀.₇Mg₀.₃O₁.₃₅ on monolayer WSe₂", "family": "amorphous insulators on monolayer channels", "design": {"channel": "WSe2", "host": "Al", "guest": "Mg", "share": 0.3, "nitrogen": 0}, "what": "one cell of amorphous Al₀.₇Mg₀.₃O₁.₃₅", "formula": "Al38Mg16O73", "method": "Quenched from the melt with the learned potential PET-MAD, which also gave the vibrations, and relaxed with its cell in r²SCAN (our DFT code). The gap with vibrations is from one snapshot, so its difference from the gap at rest is noisy. A gap is at Γ. It passes over one filled level for every 20 anions, and up to as many empty ones that are spread over fewer than ten atoms. Our DFT code is version 0.2.0, and VASP is version 6.6.1, in our patched build r10. PET-MAD gives forces in two ways, as the gradient of its energy and by a quicker direct prediction, which needn't agree with it. This cell was quenched with the gradient, and the glasses in the method's own check against measurements with the direct forces. The optical permittivity is from r²SCAN in VASP.", "check_against_measurements": {"summary": "This method failed its check, against 20 barriers for holes by photoemission on MoS₂ and WS₂ of one or more layers. A change of insulator was 1.31 eV off (root mean square), where 0.5 was allowed and predicting no change gives 1.28. The values were 1.0 eV off, and the worst, one each of TiO₂ and ZnO, 2.5 eV. Three changes of channel on silica were 0.95 eV off, against 0.57. Six conduction edges by internal photoemission were from 0.4 eV too low to 1.4 eV too high. These figures are from before hydrogen was tethered to the anions in the melt. The channel's gap, which the barrier for electrons subtracts, is unchecked, as are the density, the permittivity and the bonds.", "properties": {}}, "caveats": ["By our own rule, a cell is partly crystallised if its cations' strongest Bragg peak is over half a perfect crystal's. Glassy ones have 0.15 to 0.4 of it, and some lie between.", "The hybrid's gaps of these glasses can miss those of real films by about 2 eV either way. Silica's is 9.9 eV against a measured 8.9 (Afanas'ev and Stesmans, 2000)."], "quench_ps": 13.8, "partly_crystallised": false, "density_g_cm3": 2.994, "optical_permittivity_zz": 2.725, "gap_ev": {"r2scan": 4.213, "hse06": 5.262, "dielectric_dependent_pbe0": 7.168, "dielectric_dependent_pbe0_with_vibrations": 7.002}, "cations": {"Al": {"anions_around": 4.368, "median_bond_angstrom": 1.794}, "Mg": {"anions_around": 4.75, "median_bond_angstrom": 2.044}}, "largest_force_left_ev_angstrom": 0.016, "structure_from_learned_potential": {"lattice_angstrom": [[11.258, 0.0, 0.0], [0.0, 11.258, 0.0], [0.0, 0.0, 11.258]], "sites_fractional": [["O", 0.9714, 0.981, 0.1132], ["Mg", 0.6585, 0.9795, 0.3593], ["O", 0.1962, 0.52, 0.122], ["Al", 0.7534, 0.5011, 0.3022], ["O", 0.4063, 0.6053, 0.0058], ["O", 0.6958, 0.0216, 0.1105], ["O", 0.1838, 0.9889, 0.3016], ["O", 0.0246, 0.142, 0.9638], ["Al", 0.9398, 0.8402, 0.481], ["Al", 0.1077, 0.0685, 0.0778], ["O", 0.4324, 0.208, 0.6035], ["O", 0.0044, 0.3971, 0.4807], ["O", 0.6792, 0.7953, 0.7679], ["O", 0.6739, 0.1841, 0.8653], ["Mg", 0.857, 0.8341, 0.8091], ["O", 0.3378, 0.829, 0.3906], ["Al", 0.7467, 0.6781, 0.1098], ["O", 0.8724, 0.3626, 0.9095], ["Al", 0.2413, 0.4687, 0.3633], ["Al", 0.4114, 0.8903, 0.2537], ["Al", 0.4555, 0.1586, 0.3554], ["Al", 0.9282, 0.0466, 0.3516], ["Mg", 0.1522, 0.684, 0.5488], ["Al", 0.9534, 0.2704, 0.0106], ["Al", 0.5277, 0.3429, 0.1756], ["Al", 0.1848, 0.1497, 0.2966], ["O", 0.5898, 0.1993, 0.1563], ["Al", 0.8734, 0.5251, 0.9], ["Mg", 0.292, 0.2635, 0.5256], ["Al", 0.2023, 0.3453, 0.1176], ["O", 0.8785, 0.8165, 0.6321], ["O", 0.3769, 0.375, 0.1255], ["O", 0.2113, 0.699, 0.889], ["O", 0.0403, 0.5443, 0.9146], ["Al", 0.1829, 0.0812, 0.67], ["O", 0.5331, 0.9859, 0.7882], ["O", 0.2733, 0.9931, 0.575], ["O", 0.7105, 0.5169, 0.8718], ["O", 0.5168, 0.6357, 0.7882], ["Al", 0.9714, 0.8371, 0.1848], ["Mg", 0.792, 0.2824, 0.7717], ["O", 0.9296, 0.66, 0.4826], ["O", 0.6102, 0.6949, 0.0386], ["O", 0.7842, 0.0974, 0.3156], ["Al", 0.3533, 0.5209, 0.6252], ["Al", 0.6412, 0.7421, 0.3599], ["Al", 0.8995, 0.6593, 0.641], ["Al", 0.6654, 0.4686, 0.582], ["O", 0.3051, 0.1686, 0.3898], ["Mg", 0.4535, 0.0324, 0.5964], ["O", 0.5767, 0.3755, 0.0108], ["O", 0.438, 0.151, 0.9786], ["O", 0.5389, 0.0628, 0.4457], ["O", 0.6831, 0.463, 0.4323], ["O", 0.0556, 0.6496, 0.684], ["O", 0.3243, 0.6679, 0.5824], ["O", 0.2959, 0.5164, 0.7735], ["O", 0.7286, 0.653, 0.2651], ["Mg", 0.0266, 0.5467, 0.1033], ["Al", 0.5494, 0.2528, 0.9244], ["O", 0.4852, 0.9267, 0.0417], ["Al", 0.5226, 0.8235, 0.7659], ["Al", 0.7379, 0.1556, 0.1814], ["Mg", 0.0623, 0.9878, 0.8751], ["O", 0.1978, 0.179, 0.14], ["O", 0.2699, 0.1063, 0.8029], ["O", 0.0383, 0.3605, 0.1045], ["O", 0.8438, 0.5618, 0.0564], ["Al", 0.5245, 0.0621, 0.1023], ["O", 0.7285, 0.8412, 0.442], ["O", 0.9109, 0.4872, 0.2875], ["O", 0.1968, 0.9681, 0.996], ["O", 0.4997, 0.4613, 0.599], ["O", 0.0119, 0.8235, 0.8902], ["O", 0.8361, 0.8051, 0.1049], ["Al", 0.6823, 0.0358, 0.8147], ["O", 0.7971, 0.9678, 0.901], ["O", 0.4369, 0.047, 0.2337], ["O", 0.3588, 0.552, 0.29], ["Al", 0.0645, 0.6875, 0.8358], ["Al", 0.323, 0.2305, 0.8821], ["O", 0.8669, 0.6542, 0.8053], ["O", 0.7608, 0.0275, 0.6798], ["Al", 0.4684, 0.7712, 0.0368], ["O", 0.0834, 0.7348, 0.1594], ["O", 0.9348, 0.886, 0.3243], ["O", 0.3434, 0.7822, 0.1503], ["O", 0.4097, 0.8026, 0.8782], ["Mg", 0.7467, 0.3979, 0.0514], ["Al", 0.8203, 0.9518, 0.0502], ["Al", 0.1585, 0.4488, 0.8418], ["O", 0.6682, 0.3392, 0.6682], ["Al", 0.9907, 0.536, 0.4147], ["O", 0.832, 0.252, 0.1115], ["Al", 0.0309, 0.3124, 0.6108], ["Al", 0.4289, 0.7535, 0.504], ["Al", 0.3548, 0.6479, 0.8539], ["O", 0.7444, 0.5898, 0.635], ["O", 0.5019, 0.8466, 0.6078], ["O", 0.4895, 0.3134, 0.3306], ["Mg", 0.5594, 0.5394, 0.9501], ["Al", 0.6858, 0.6372, 0.7749], ["O", 0.1466, 0.2087, 0.5901], ["O", 0.2927, 0.4354, 0.5073], ["Al", 0.9088, 0.0715, 0.6398], ["O", 0.6582, 0.4356, 0.2004], ["O", 0.4492, 0.3086, 0.8157], ["Mg", 0.5016, 0.4801, 0.3982], ["Mg", 0.1903, 0.799, 0.0298], ["O", 0.0757, 0.3949, 0.7295], ["Al", 0.5142, 0.3136, 0.6717], ["Mg", 0.3715, 0.9855, 0.9102], ["O", 0.025, 0.1615, 0.3144], ["O", 0.9282, 0.0075, 0.5011], ["Mg", 0.2248, 0.7019, 0.2698], ["Al", 0.2159, 0.9288, 0.4421], ["O", 0.5601, 0.8472, 0.2779], ["O", 0.1396, 0.5893, 0.387], ["Al", 0.3472, 0.5275, 0.1309], ["Mg", 0.7091, 0.8728, 0.6065], ["Mg", 0.9997, 0.3292, 0.2858], ["O", 0.9055, 0.2268, 0.6538], ["O", 0.5336, 0.6592, 0.4377], ["O", 0.0421, 0.0254, 0.7134], ["O", 0.1022, 0.8323, 0.485], ["O", 0.1797, 0.3478, 0.2894], ["O", 0.2232, 0.3378, 0.94]]}, "structure_after_r2scan": {"lattice_angstrom": [[10.772, -0.044, 0.013], [-0.044, 11.443, 0.09], [0.013, 0.09, 11.619]], "sites_fractional": [["O", 0.973, 0.9802, 0.1103], ["Mg", 0.6777, 0.9761, 0.3742], ["O", 0.1953, 0.5333, 0.1355], ["Al", 0.7466, 0.5052, 0.3078], ["O", 0.3996, 0.5868, 0.9962], ["O", 0.6973, 0.0481, 0.0848], ["O", 0.1389, 0.0086, 0.333], ["O", 0.015, 0.1459, 0.9639], ["Al", 0.9292, 0.8341, 0.4786], ["Al", 0.1081, 0.0708, 0.0687], ["O", 0.4479, 0.2089, 0.6101], ["O", 0.0124, 0.4162, 0.506], ["O", 0.6744, 0.7888, 0.7724], ["O", 0.6883, 0.1817, 0.8525], ["Mg", 0.8542, 0.8276, 0.8045], ["O", 0.343, 0.8483, 0.398], ["Al", 0.743, 0.6815, 0.115], ["O", 0.8572, 0.3659, 0.9247], ["Al", 0.2425, 0.4687, 0.3557], ["Al", 0.4211, 0.8829, 0.2606], ["Al", 0.4636, 0.1541, 0.3387], ["Al", 0.9602, 0.0359, 0.3495], ["Mg", 0.1452, 0.6795, 0.5377], ["Al", 0.951, 0.2743, 0.0123], ["Al", 0.5261, 0.3386, 0.1879], ["Al", 0.1746, 0.1658, 0.3046], ["O", 0.5826, 0.1897, 0.1942], ["Al", 0.8628, 0.5262, 0.9007], ["Mg", 0.3156, 0.2679, 0.514], ["Al", 0.2055, 0.3411, 0.1184], ["O", 0.8801, 0.8088, 0.6338], ["O", 0.3762, 0.3734, 0.1248], ["O", 0.2059, 0.693, 0.8813], ["O", 0.0381, 0.5381, 0.9122], ["Al", 0.1925, 0.0943, 0.6731], ["O", 0.5311, 0.9821, 0.793], ["O", 0.2744, 0.0034, 0.5774], ["O", 0.6967, 0.5262, 0.8684], ["O", 0.4949, 0.6448, 0.7671], ["Al", 0.9637, 0.8388, 0.1832], ["Mg", 0.82, 0.2864, 0.7691], ["O", 0.9287, 0.6562, 0.4836], ["O", 0.6008, 0.6875, 0.0477], ["O", 0.8026, 0.0694, 0.2986], ["Al", 0.3522, 0.5235, 0.6244], ["Al", 0.6494, 0.7432, 0.3635], ["Al", 0.9002, 0.6548, 0.6393], ["Al", 0.6706, 0.4684, 0.5829], ["O", 0.3084, 0.1645, 0.3869], ["Mg", 0.4606, 0.039, 0.5845], ["O", 0.5925, 0.3575, 0.024], ["O", 0.448, 0.1533, 0.9831], ["O", 0.5464, 0.0657, 0.436], ["O", 0.6793, 0.4682, 0.4365], ["O", 0.0605, 0.6368, 0.6785], ["O", 0.3211, 0.6662, 0.5762], ["O", 0.2842, 0.5071, 0.7662], ["O", 0.7332, 0.655, 0.267], ["Mg", 0.0292, 0.5541, 0.0869], ["Al", 0.5683, 0.2494, 0.9244], ["O", 0.4919, 0.9293, 0.0393], ["Al", 0.5128, 0.8246, 0.7668], ["Al", 0.7438, 0.1504, 0.1885], ["Mg", 0.0457, 0.9957, 0.8677], ["O", 0.1881, 0.1774, 0.1462], ["O", 0.2762, 0.1132, 0.8061], ["O", 0.0411, 0.3687, 0.0955], ["O", 0.8383, 0.5665, 0.0557], ["Al", 0.5214, 0.0618, 0.1043], ["O", 0.7409, 0.8322, 0.452], ["O", 0.9063, 0.4796, 0.2954], ["O", 0.1956, 0.9733, 0.9873], ["O", 0.5031, 0.4592, 0.6108], ["O", 0.0173, 0.8229, 0.8801], ["O", 0.8228, 0.8144, 0.1028], ["Al", 0.6865, 0.0349, 0.8093], ["O", 0.8079, 0.9658, 0.8937], ["O", 0.4248, 0.0356, 0.2288], ["O", 0.3698, 0.5458, 0.2828], ["Al", 0.0557, 0.679, 0.8242], ["Al", 0.3297, 0.2331, 0.8844], ["O", 0.8769, 0.6517, 0.8056], ["O", 0.7584, 0.0158, 0.6754], ["Al", 0.4666, 0.7783, 0.0374], ["O", 0.0732, 0.738, 0.1392], ["O", 0.9385, 0.8716, 0.3228], ["O", 0.3558, 0.7763, 0.1594], ["O", 0.4094, 0.7985, 0.888], ["Mg", 0.7575, 0.4011, 0.0749], ["Al", 0.8173, 0.9574, 0.0418], ["Al", 0.1476, 0.4383, 0.8389], ["O", 0.6862, 0.3466, 0.6731], ["Al", 0.9885, 0.5329, 0.4168], ["O", 0.8411, 0.2594, 0.1334], ["Al", 0.0332, 0.3131, 0.6148], ["Al", 0.4269, 0.76, 0.5065], ["Al", 0.3513, 0.6385, 0.8532], ["O", 0.7398, 0.5929, 0.6381], ["O", 0.5032, 0.851, 0.6097], ["O", 0.4811, 0.3167, 0.3365], ["Mg", 0.5629, 0.5254, 0.9732], ["Al", 0.6631, 0.6343, 0.7675], ["O", 0.1679, 0.2283, 0.6014], ["O", 0.3073, 0.442, 0.4948], ["Al", 0.9077, 0.0668, 0.6264], ["O", 0.6499, 0.4442, 0.2055], ["O", 0.4626, 0.3097, 0.8228], ["Mg", 0.4922, 0.4812, 0.4044], ["Mg", 0.1587, 0.8059, 0.9964], ["O", 0.0385, 0.3732, 0.7522], ["Al", 0.5262, 0.3141, 0.6813], ["Mg", 0.3784, 0.9884, 0.9089], ["O", 0.0126, 0.183, 0.33], ["O", 0.9243, 0.9997, 0.4945], ["Mg", 0.2134, 0.6832, 0.2396], ["Al", 0.21, 0.9361, 0.4524], ["O", 0.5788, 0.8542, 0.2827], ["O", 0.1391, 0.5888, 0.3755], ["Al", 0.3526, 0.5263, 0.1302], ["Mg", 0.7047, 0.8618, 0.6112], ["Mg", 0.9838, 0.3291, 0.2595], ["O", 0.9046, 0.218, 0.6365], ["O", 0.5326, 0.667, 0.439], ["O", 0.0442, 0.0346, 0.7089], ["O", 0.1, 0.8317, 0.4931], ["O", 0.1787, 0.3476, 0.284], ["O", 0.2238, 0.3359, 0.9407]]}, "run_times": ["r²SCAN and HSE06 on the channel in our DFT code, 2 runs (3 to 12 atoms): 24 to 45 s each on 16 vCPUs (AMD EPYC, Intel Xeon).", "melt and quench of the film with PET-MAD, 16 runs (160 atoms): 1,743 to 3,403 s each on 4 vCPUs (AMD EPYC, Intel Xeon).", "relaxation of the sheet on the film with PET-MAD and D3, 16 runs (196 atoms): 512 to 1,258 s each on 4 vCPUs (AMD EPYC).", "r²SCAN+rVV10 relaxation of the stack in our DFT code, 16 runs (196 atoms): 67 to 188 s each on 16 vCPUs (AMD EPYC, Intel Xeon).", "melt, quench and vibrations of the glass with PET-MAD, on its energy's gradient, 6 runs (127 atoms): 3,859 to 5,765 s each on 4 vCPUs (AMD EPYC).", "r²SCAN relaxation of the glass in our DFT code, 6 runs (127 atoms): 131 to 364 s each on 16 vCPUs (AMD EPYC, Intel Xeon).", "levels of the glass in our DFT code, once with HSE06 and twice with dielectric-dependent PBE0, 6 runs (127 atoms): 166 to 451 s each on 16 vCPUs (AMD EPYC, Intel Xeon)."]}